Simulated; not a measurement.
{"molecule": "GeCl3(acac)", "what": "The cross section and rate for the ionisation of (acetylacetonato)trichlorogermane by electrons, with its polarisability, in the gas", "formula": "C5H7Cl3GeO2", "ligands": {"acac": "acetylacetonato"}, "about": "Each species is calculated as one molecule in vacuum, in its lowest form found. Molecules are chosen to fill series, and some have never been made.", "series": ["The ions of MCl3(acac), in the gas", "The ions of GeCl3X, in the gas"], "method": {"structure": "The lowest form found of the neutral, a singlet, from starts that the learned potential OrbMol-v2 proposed. It was relaxed in ωB97X-D3(BJ), in PySCF.", "cross_section": "The binary-encounter-Bethe (BEB) model of Kim and Rudd (Phys. Rev. A 50, 3954), a formula with no fitted constant, on the binding and kinetic energies of Hartree–Fock orbitals from PySCF 2.15.1. Those are in def2-TZVP. The level with the largest share (98%) of the orbital that ωB97X-D3(BJ)'s ion lacks is moved to ωB97M-V's vertical ionisation energy, as is any that lies above that, and the others keep Hartree–Fock's energies, which are often too deep. The rates depend strongly on those levels, so they're rougher than the peak. It's the total over all the ions that a collision gives, but leaves out excitation followed by autoionisation. Orbitals of like energies are listed together. Atoms beyond Ne have that basis uncontracted, and SBKJC core potentials, after Huo and Kim (Chem. Phys. Lett. 319, 576). Ionisation from those cores is left out.", "on_G₀W₀'s_levels": "The same sum, on ωB97X-D3(BJ)'s orbitals in that basis, with their binding energies from PySCF's G₀W₀ (density-fitted, by analytic continuation), and with no level moved. Each estimates a band of the photoelectron spectrum, without spin–orbit coupling, though beyond about 20 eV a real band often breaks up into satellites. Levels that DFT puts deeper than 40 eV only keep DFT's energies, and are marked so. A level's make-up is Löwdin's, in the free atoms' orbitals.", "dipole_and_polarisability": "ωB97M-V without its VV10 term, in PySCF, with all electrons in x2c-TZVPPall and diffuse functions. The polarisability is the electronic part alone, from the dipole in small static fields."}, "checks_against_measurements": ["On 13 measured peak cross sections of main-group molecules (etchants, CO2 and halides of Si, Ga, Ge and Sn), BEB on Hartree–Fock's levels is off by a mean of 1.54 Å² (20.6%), and it misses the limits that were set beforehand (20% in values, 50% in their differences, and 85% of those with the right sign). Its mean signed error is -9.8%, and its largest is 3.71 Å². Its differences between related molecules are 38% off, and 10 of the 11 that are clearly not zero have the right sign. On those 13, BEB on G₀W₀'s levels is off by 22.7%, and misses the limits too. On 7 more (alcohols, oxides of nitrogen and C2H2), which are too few to judge, the two are off by 12.5% and 20.6%, or 16.1% and 19.5% with a rough value for SiMe4.", "The rates, and the cross sections away from the peak, aren't checked.", "On 240 measured photoelectron bands up to 20 eV, of 50 small closed-shell molecules with no metal (matched in order), G₀W₀ is off by a mean of 0.24 eV (1.6%) and at most 1.0 eV, which passes the limit of 3% that was set beforehand. On 58 measured first bands of closed shells, many with heavy atoms, G₀W₀ is off by a mean of 0.15 eV (1.3%) and at most 0.5 eV, which passes the limit of 3% that was set beforehand. Radicals' aren't checked.", "On 16 measured polarisabilities (of hydrides, halides, three metallocenes and OsO4), ωB97M-V is off by a mean of 0.31 Å³ (3.6%), which passes the limit of 6% that was set beforehand, as do its trends. It had no case like this one, so this counts as unchecked."], "vertical_ionisation_energy_eV": {"ωB97M-V": 9.71, "PBE0-D3(BJ)": 9.46, "r²SCAN-D4": 9.18, "B2GP-PLYP-D3(BJ)": 9.76}, "Hartree–Fock_orbitals_[binding_eV,kinetic_eV,electrons]": [[10.5, 37.3, 2, "moved to the ionisation energy"], [11.5, 25.2, 4], [12.2, 27.7, 2], [12.4, 23.7, 2], [12.6, 42.2, 2], [12.7, 25.1, 2], [12.9, 30.4, 2], [13.4, 36.7, 2], [14.4, 25.2, 2], [15.1, 44.4, 4], [15.7, 32.6, 4], [16.3, 33.1, 4], [17.2, 34.9, 2], [17.5, 44.0, 2], [17.7, 31.0, 2], [18.3, 34.5, 2], [19.5, 39.6, 2], [20.1, 47.0, 2], [22.6, 43.4, 2], [23.2, 47.0, 2], [27.2, 37.6, 2], [28.4, 21.9, 2], [28.7, 33.9, 2], [29.3, 14.6, 2], [29.8, 25.8, 2], [30.5, 32.4, 2], [39.0, 69.5, 4], [307.7, 435.9, 10], [560.6, 794.4, 4]], "BEB_cross_section_Å²": {"10 eV": 0.0362, "12 eV": 0.414, "15 eV": 2.57, "20 eV": 7.66, "30 eV": 15.6, "50 eV": 22.8, "70 eV": 24.5, "100 eV": 24.1, "200 eV": 19.4, "500 eV": 11.4, "1000 eV": 6.94}, "its_peak": {"eV": 78, "Å²": 24.6}, "BEB_rate_coefficient_for_Maxwellian_electrons_m³_per_s": {"kT = 2 eV": {"value": 3.9e-16, "with_the_methods'_highest_and_lowest_ionisation_energies": [3.8e-16, 4.4e-16]}, "kT = 3 eV": {"value": 3.7e-15, "with_the_methods'_highest_and_lowest_ionisation_energies": [3.6e-15, 3.9e-15]}, "kT = 5 eV": {"value": 2.7e-14, "with_the_methods'_highest_and_lowest_ionisation_energies": [2.7e-14, 2.8e-14]}, "kT = 10 eV": {"value": 1.5e-13, "with_the_methods'_highest_and_lowest_ionisation_energies": [1.5e-13, 1.6e-13]}}, "on_G₀W₀'s_levels": {"G₀W₀_levels_[binding_eV,kinetic_eV,electrons,make-up]": [[10.0, 40.8, 2, "51% C 2p, 28% O 2p"], [10.7, 27.0, 4, "91% Cl 3p"], [11.1, 49.5, 2, "43% O 2p, 36% Cl 3p"], [11.4, 34.3, 2, "72% Cl 3p"], [11.6, 24.0, 2, "99% Cl 3p"], [11.9, 25.3, 2, "90% Cl 3p"], [12.0, 28.6, 2, "82% Cl 3p"], [12.4, 31.3, 2, "70% Cl 3p"], [13.2, 49.2, 2, "50% O 2p"], [13.5, 28.3, 2, "57% Cl 3p"], [13.8, 43.4, 2, "43% O 2p, 30% C 2p"], [14.5, 32.7, 4, "43% C 2p, 24% H 1s"], [15.1, 34.0, 4, "46% C 2p, 25% H 1s"], [15.7, 43.1, 2, "54% C 2p, 28% O 2p"], [15.8, 33.7, 2, "53% C 2p, 23% O 2p"], [16.2, 29.4, 2, "39% C 2p, 21% Cl 3p"], [16.6, 33.6, 2, "41% C 2p, 22% O 2p"], [17.4, 38.4, 2, "44% C 2p, 23% O 2p"], [17.9, 47.0, 2, "40% O 2p, 40% C 2p"], [20.2, 45.1, 2, "27% C 2p, 22% O 2p"], [20.4, 43.5, 2, "34% O 2p"], [23.7, 38.6, 2, "42% C 2s, 32% C 2p"], [24.2, 25.9, 2, "55% Cl 3s"], [24.7, 31.2, 2, "33% Cl 3s, 30% C 2s"], [24.8, 14.9, 2, "84% Cl 3s"], [25.5, 35.9, 2, "35% C 2s, 29% Cl 3s"], [26.0, 23.1, 2, "46% Cl 3s, 20% C 2s"], [32.5, 72.9, 2, "60% O 2s"], [33.2, 66.7, 2, "55% O 2s"], [281.5, 435.4, 10, "99% C 1s", "DFT's"], [524.2, 793.8, 4, "100% O 1s", "DFT's"]], "BEB_cross_section_Å²": {"10 eV": 0.00303, "12 eV": 0.722, "15 eV": 3.73, "20 eV": 9.98, "30 eV": 19.1, "50 eV": 26.7, "70 eV": 28.3, "100 eV": 27.6, "200 eV": 21.8, "500 eV": 12.8, "1000 eV": 7.73}, "its_peak": {"eV": 74, "Å²": 28.3}, "BEB_rate_coefficient_for_Maxwellian_electrons_m³_per_s": {"kT = 2 eV": 5.5e-16, "kT = 3 eV": 5e-15, "kT = 5 eV": 3.5e-14, "kT = 10 eV": 1.9e-13}, "agreement": "Its first level, at 9.97 eV, is 3% above ωB97M-V's vertical ionisation energy. Its peak is 15% above that on Hartree–Fock's levels, and its rate at kT = 3 eV is 37% above theirs."}, "in_ωB97M-V": {"dipole_moment_D": 7.21, "mean_polarisability_Å³": 20.9}, "atoms_in_ωB97X-D3(BJ)_Å": "Ge 0.000 0.000 0.000; Cl -0.251 -2.129 0.388; Cl -2.080 0.486 -0.213; Cl 1.083 0.446 1.784; C 1.189 -0.579 -3.896; C 0.834 0.253 -2.702; O 0.864 -0.415 -1.579; C 0.537 1.598 -2.800; C 0.371 2.399 -1.645; C 0.217 3.888 -1.750; O 0.356 1.918 -0.474; H 1.189 0.010 -4.822; H 0.469 -1.408 -3.978; H 2.183 -1.025 -3.737; H 0.534 2.069 -3.782; H -0.823 4.139 -1.488; H 0.437 4.261 -2.759; H 0.869 4.374 -1.010", "run_times": ["ωB97X-D3(BJ) relaxations of a neutral species, with its vibrations, and its single points in four functionals and with spin–orbit coupling, and its ions at that structure, its Hartree–Fock orbitals and its dipole in small fields, in PySCF (18 atoms): 1,257 s on 16 vCPUs (Intel Xeon).", "ωB97X-D3(BJ) single points of a neutral and its cation, with the neutral's Hartree–Fock orbitals and G0W0 levels, in PySCF (18 atoms): 301 s on 16 vCPUs (Intel Xeon)."]}